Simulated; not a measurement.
{"formula": "Na5LaMo4O16", "space_group": "I4_1/a", "property": "band gap under pressure", "method": {"name": "r²SCAN, from cells of slightly less and more volume with the shape and atoms relaxed, at 0 K", "program": "dft", "known_error": "In our tests of r²SCAN on nine mostly stiff crystals without moments, the gap's dE/d ln V was on average 1.0 eV from the measured one and its dE/dP 7 meV per GPa, though a soft crystal's error per GPa can be many times that."}, "notes": ["The remaining notes are on the crystal's structure and ground state.", "In a wide-gap oxide of Ti, V, Nb, Ta, Mo or W, the gap in r²SCAN is typically 0 to 15% below the measured edge of absorption, by our tests."], "caution": "Some of these results are doubtful; see the notes after them.", "values": {"gap_slope_with_pressure_meV_per_GPa": 1.4, "gap_slope_with_log_volume_eV": -0.07, "least_direct_gap_slope_with_log_volume_eV": -0.07, "hydrostatic_bulk_modulus_GPa": 51.5}, "structure": {"origin_choice": 2, "cell": {"a": 11.581, "c": 11.5}, "sites": [["Na", "4a", 0, 0.25, 0.125], ["Na", "16f", 0.1237, 0.0456, 0.84], ["La", "4b", 0, 0.25, 0.625], ["Mo", "16f", 0.0972, 0.0707, 0.3564], ["O", "16f", 0.0274, 0.3986, 0.2732], ["O", "16f", 0.0601, 0.3665, 0.7976], ["O", "16f", 0.0875, 0.4372, 0.5646], ["O", "16f", 0.1797, 0.4661, 0.987]], "relaxed_in": "r²SCAN", "starting_structure": "a calculated one from the Materials Project"}, "ground_state": {"method": "r²SCAN", "program": "dft", "energy_above_hull_meV_per_atom": 6, "band_gap_eV": 4.47, "magnetic_order": "none"}, "notes_on_the_results": {"notes": ["With 2% less and more volume (steps of 0.02 in ln V), and the shape and atoms relaxed, the pressure changes by +1.08 and −0.97 GPa, which is a bulk modulus of 51.5 GPa. Each 1% of volume changes a by 0.35% and c by 0.30%.", "The r²SCAN gap changes by +1 meV when squeezed and by −2 meV when stretched, so dE/d ln V is −0.07 eV and dE/dP is 1.4 meV per GPa.", "The gap stays direct, so the least direct gap has nearly the same slope.", "A slope of under 1 eV in the volume is within the method's error, so even its sign is unsure."]}, "run_times": {"this_property": ["r²SCAN relaxation in a fixed cell, 5 runs (52 atoms, 4×4×4 k-mesh): from 31 s (2 steps) to 74 s (5 steps) on 16 vCPUs, summing to 4.4 min.", "r²SCAN single point with band energies, 3 runs (52 atoms, 16 k-points, bands at 31 k-points): 17 to 28 s each on 16 vCPUs, summing to 67 s.", "Together these used 88 vCPU-minutes."]}}